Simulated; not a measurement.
{"formula": "BaCuSn4", "space_group": "Cmcm", "property": "Mössbauer parameters", "of": {"nucleus": "119Sn"}, "method": {"name": "r²SCAN", "program": "dft", "known_error": "In our tests its isomer shifts missed 27 measured ones by 0.12 mm/s on average, and its splittings were typically a quarter off, and too large for tin(II)."}, "notes": ["The parameters are for atoms at rest. Velocities are for the γ ray of 23.87 keV. The splitting has the sign of eQVzz, for the excited level's tabulated quadrupole moment Q of −132 mb (Stone, IAEA, INDC(NDS)-0833, 2021). A site's number counts its element's sites in the structure's order.", "The isomer shift is against CaSnO₃ or SnO₂, from the density at the nucleus by a straight line that is fitted to the measured shifts of 27 sites. How well it ranks similar crystals hasn't been tested.", "Spin–orbit coupling is left out, which can move the gradients at and beside Sn. In our tests it moved some heavy elements' by next to nothing, and Bi's in Bi₂Se₃ by over half.", "The remaining notes are on the crystal's structure and ground state.", "r²SCAN puts grey tin, the reference for Sn, about 0.1 eV per atom too far below white tin, the metal (against the real difference in Mehl et al., arXiv:2010.07168). So a metal's formation energy can be about 0.1 eV too high for each Sn atom, as our fit to measured intermetallics also finds, with a wide scatter. That changes its energy above the hull only where elemental Sn is a competing phase."], "structure": {"cell": {"a": 4.625, "b": 19.162, "c": 7.269}, "sites": [["Ba", "4c", 0, 0.3857, 0.25], ["Cu", "4c", 0, 0.7125, 0.25], ["Sn", "4a", 0, 0, 0], ["Sn", "4c", 0, 0.5728, 0.25], ["Sn", "8f", 0, 0.1925, 0.0451]], "relaxed_in": "r²SCAN", "starting_structure": "a calculated one from the Alexandria database"}, "values": {"sites": {"Sn1": {"isomer_shift_mm_per_s": 2.63, "quadrupole_splitting_mm_per_s": -0.97, "Vzz_1e21_V_per_m2": 11.6, "asymmetry": 0.11, "Vzz_axis": "at 45° to its shortest bond (to Sn)"}, "Sn2": {"isomer_shift_mm_per_s": 2.6, "quadrupole_splitting_mm_per_s": -0.9, "Vzz_1e21_V_per_m2": 10.8, "asymmetry": 0.16, "Vzz_axis": "along a"}, "Sn3": {"isomer_shift_mm_per_s": 2.4, "quadrupole_splitting_mm_per_s": -0.67, "Vzz_1e21_V_per_m2": 7.66, "asymmetry": 0.55, "Vzz_axis": "at 87° to its shortest bond (to Cu)"}}, "mean_isomer_shift_mm_per_s": 2.51}, "ground_state": {"method": "r²SCAN", "program": "dft", "energy_above_hull_meV_per_atom": 99, "magnetic_order": "none"}, "notes_on_the_results": {"notes": ["By Löwdin's projections, Sn1's valence shell holds 1.57 s and 2.44 p electrons, of which the p orbital along the axis of Vzz holds 0.73 electrons, and the two across it 0.86 each on average; Sn2's valence shell holds 1.59 s and 2.47 p electrons, of which the p orbital along the axis of Vzz holds 0.73 electrons, and the two across it 0.87 each on average; Sn3's valence shell holds 1.53 s and 2.68 p electrons, of which the p orbital along the axis of Vzz holds 0.84 electrons, and the two across it 0.92 each on average. These counts move charge from anions to cations, so they compare only between sites with like neighbours, and to about 0.03 electron. In our tests an imbalance of under 0.2 electron followed the gradient poorly. In a few test crystals an s electron was worth about +3.6 mm/s of shift, and a p electron −0.4."]}, "run_times": {"this_property": ["r²SCAN single point with electric field gradients, 2 runs (12 atoms): 20 s (756 k-points) and 25 s (360 k-points) on 16 vCPUs.", "r²SCAN single point (12 atoms, 360 k-points): 30 s on 16 vCPUs (Intel Xeon).", "Together these used 20 vCPU-minutes."]}}